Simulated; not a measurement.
{"formula": "Sr2BiGaTe5", "space_group": "Cmc2_1", "property": "band gap", "method": {"name": "HSE06, without phonons or spin–orbit coupling, but for the values that name the coupling", "program": "dft", "known_error": "In our tests on 56 compounds of Tl, Pb or Bi, HSE06 without spin–orbit coupling missed the measured gap by 0.5 eV on average, and was usually too wide."}, "notes": ["HSE06's band edges were sought on its k-mesh, at points where the ground state's bands lie at or near their edges, and where its own levels pointed to a narrower gap. So a place that symmetry doesn't fix is usually taken from those bands, and is only rough.", "The change that spin–orbit coupling makes to the gap is from HSE06 made self-consistent with it.", "In our tests on 16 gaps under 4 eV, HSE06 with the coupling was 0.2 eV narrower than measured on average, and it can be 1 eV narrower in an ionic crystal.", "Coordinates of k are in the reciprocal axes of the conventional cell.", "The remaining notes are on the crystal's structure and ground state.", "The ground state's two gaps alone don't show whether spin–orbit coupling has inverted the bands."], "values": {"band_gap_eV": 1.16, "gap_type": "indirect", "valence_top_at": "near k = (0.2, 1, 0)", "conduction_bottom_at": "Γ", "least_direct_gap_eV": 1.28, "least_direct_gap_at": "Γ", "band_gap_with_spin_orbit_eV": 0.99, "gap_type_with_spin_orbit": "indirect, but nearly direct", "least_direct_gap_with_spin_orbit_eV": 1.01}, "structure": {"cell": {"a": 4.391, "b": 19.922, "c": 13.756}, "sites": [["Sr", "4a", 0, 0.1132, 0], ["Sr", "4a", 0, 0.1246, 0.3605], ["Bi", "4a", 0, 0.2079, 0.656], ["Ga", "4a", 0, 0.4403, 0.253], ["Te", "4a", 0, 0.0409, 0.6427], ["Te", "4a", 0, 0.2849, 1.0008], ["Te", "4a", 0, 0.3149, 0.3212], ["Te", "4a", 0, 0.3567, 0.6786], ["Te", "4a", 0, 0.4957, 0.9163]], "relaxed_in": "r²SCAN+rVV10", "starting_structure": "a calculated one from the Alexandria database"}, "ground_state": {"method": "r²SCAN+rVV10", "program": "dft", "energy_above_hull_meV_per_atom": 14, "band_gap_eV": 0.87, "band_gap_with_spin_orbit_eV": 0.74, "magnetic_order": "none"}, "run_times": {"this_property": ["HSE06 single point with band energies, 2 runs (18 atoms): 43 s (20 k-points, bands at 4 k-points) and 63 s (24 k-points, bands at 5 k-points) on 32 vCPUs (AMD EPYC).", "HSE06 single point with band energies (18 atoms, 10 k-points, bands at 4 k-points): 37 s on 16 vCPUs (AMD EPYC).", "HSE06+SOC single point with band energies, 2 runs (18 atoms, 20 k-points, bands at 1 k-point): 3.8 to 4.6 min each on 32 vCPUs (AMD EPYC).", "Together these used 5.6 vCPU-hours."]}}